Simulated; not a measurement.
{"formula": "Sr2ZnF6", "space_group": "Cmce", "property": "phonon spectrum", "method": {"name": "harmonic phonons by finite displacements in r²SCAN", "program": "Our DFT code for the forces and phonopy 4.13 for the interpolation, with our own scripts for the force constants and sums", "known_error": "In our tests of r²SCAN, 11 of 136 crystals with a measured structure had an imaginary mode, and in 7 crystals whose lowest mode was at 20i to 73i cm⁻¹, VASP's lay within 9 cm⁻¹ of it."}, "notes": ["The force constants are from frozen waves at 6 distinct wavevectors, on a superlattice that is at least 10 Å across.", "The LO–TO splitting is from Born charges and ε∞ found by perturbation theory in our DFT code with r²SCAN.", "The optical frequencies at Γ are without the shift of the longitudinal modes.", "The zone's boundary is listed only where a wave doubles the cell.", "The dispersion's lines are in the reciprocal axes of the conventional cell, and run from Γ up to the wave that doubles the primitive cell. A point with * is interpolated, which is least sure for the lowest branches, and can make a real mode imaginary. At ζ = 0 the longitudinal modes have their shift for that direction.", "A negative frequency is an imaginary one.", "Wavevectors q are in the reciprocal axes of the conventional cell. After ≡ comes the shortest equivalent one.", "The remaining notes are on the crystal's structure and ground state.", "The gap of a halide in r²SCAN is typically 25 to 35% too narrow, by our tests."], "caution": "Some of these results are doubtful; see the notes after them.", "values": {"has_imaginary_modes": true, "most_imaginary_frequency_cm-1": -65, "most_imaginary_at": "Γ", "highest_frequency_cm-1": 536, "optical_frequencies_at_gamma_cm-1": [-65, -29, 64, 73, 76, 88, 100, 102, 109, 112, 114, 117, 120, 139, 144, 150, 150, 161, 163, 167, 192, 192, 194, 196, 221, 224, 227, 229, 230, 240, 245, 258, 262, 268, 268, 272, 279, 281, 286, 314, 322, 334, 338, 351, 375, 386, 398, 464, 493, 500, 505], "highest_longitudinal_frequency_at_gamma_cm-1": 536, "frequencies_at_zone_boundary_cm-1": {"q = (1, 0, 0) ≡ (0, 1, 0)": [-61, -48, 47, 48, 58, 59, 66, 86, 96, 97, 101, 104, 107, 120, 120, 129, 135, 141, 149, 149, 156, 158, 181, 192, 192, 195, 212, 212, 221, 223, 227, 232, 241, 250, 253, 270, 270, 271, 276, 282, 284, 314, 321, 324, 324, 338, 378, 393, 398, 398, 462, 491, 500, 536], "q = (0, 0, 1/2)": [14, 14, 64, 64, 72, 72, 78, 78, 82, 82, 98, 98, 113, 113, 127, 127, 132, 132, 143, 143, 157, 157, 178, 178, 196, 196, 204, 204, 209, 209, 234, 234, 262, 262, 264, 264, 276, 276, 297, 297, 299, 299, 317, 317, 338, 338, 362, 362, 408, 408, 492, 492, 502, 502], "q = (1, 0, 1/2) ≡ (0, 1, 1/2)": [20, 20, 60, 60, 75, 75, 80, 80, 83, 83, 106, 106, 108, 108, 123, 123, 127, 127, 151, 151, 161, 161, 181, 181, 192, 192, 206, 206, 208, 208, 240, 240, 248, 248, 266, 266, 271, 271, 298, 298, 302, 302, 317, 317, 342, 342, 375, 375, 389, 389, 490, 490, 506, 506], "q = (1/2, 1/2, 0)": [43, 43, 62, 62, 77, 77, 96, 96, 106, 106, 113, 113, 118, 118, 135, 135, 156, 156, 158, 158, 165, 165, 183, 183, 193, 193, 213, 213, 223, 223, 237, 237, 255, 255, 259, 259, 272, 272, 274, 274, 295, 295, 328, 328, 352, 352, 360, 360, 382, 382, 484, 484, 499, 499], "q = (1/2, 1/2, 1/2)": [49, 49, 73, 73, 78, 78, 85, 85, 97, 97, 103, 103, 115, 115, 132, 132, 139, 139, 146, 146, 155, 155, 169, 169, 201, 201, 216, 216, 237, 237, 238, 238, 251, 251, 271, 271, 282, 282, 287, 287, 302, 302, 328, 328, 351, 351, 362, 362, 371, 371, 483, 483, 496, 496]}, "dispersion_cm-1": {"(ζ, 0, 0)": {"ζ = 0": [-65, 0, 0, 0, 64, 67, 73, 86, 88, 100, 102, 109, 112, 114, 117, 120, 139, 144, 150, 161, 163, 167, 192, 192, 194, 196, 221, 224, 227, 228, 229, 230, 240, 245, 258, 262, 268, 268, 272, 281, 286, 314, 314, 322, 334, 351, 375, 386, 398, 407, 464, 493, 500, 505], "ζ = 1/2*": [34, 54, 55, 68, 72, 84, 95, 96, 99, 105, 115, 117, 119, 119, 129, 138, 155, 159, 159, 161, 164, 164, 176, 186, 191, 196, 211, 214, 220, 224, 233, 241, 254, 255, 256, 262, 271, 272, 273, 276, 291, 300, 317, 341, 351, 352, 359, 360, 366, 394, 484, 484, 494, 503], "ζ = 1": [-61, -48, 47, 48, 58, 59, 66, 86, 96, 97, 101, 104, 107, 120, 120, 129, 135, 141, 149, 149, 156, 158, 181, 192, 192, 195, 212, 212, 221, 223, 227, 232, 241, 250, 253, 270, 270, 271, 276, 282, 284, 314, 321, 324, 324, 338, 378, 393, 398, 398, 462, 491, 500, 536]}, "(0, ζ, 0)": {"ζ = 0": [-65, -29, 0, 0, 0, 64, 73, 76, 88, 100, 102, 109, 112, 117, 120, 139, 144, 150, 150, 155, 161, 163, 167, 192, 192, 194, 196, 224, 225, 227, 229, 230, 240, 248, 258, 262, 268, 268, 279, 281, 286, 314, 320, 322, 334, 338, 375, 386, 398, 398, 464, 493, 500, 536], "ζ = 1/2*": [-64, -38, 28, 32, 46, 51, 70, 88, 95, 97, 100, 102, 115, 119, 122, 131, 141, 144, 149, 152, 153, 160, 184, 186, 192, 194, 201, 222, 224, 224, 227, 231, 244, 245, 256, 267, 269, 270, 277, 283, 284, 314, 322, 322, 329, 338, 378, 388, 398, 398, 463, 492, 500, 536], "ζ = 1": [-61, -48, 47, 48, 58, 59, 66, 86, 96, 97, 101, 104, 107, 120, 120, 129, 135, 141, 149, 149, 156, 158, 181, 192, 192, 195, 212, 212, 221, 223, 227, 232, 241, 250, 253, 270, 270, 271, 276, 282, 284, 314, 321, 324, 324, 338, 378, 393, 398, 398, 462, 491, 500, 536]}, "(0, 0, ζ)": {"ζ = 0": [-65, -29, 0, 0, 0, 64, 73, 76, 88, 102, 102, 109, 112, 114, 117, 120, 141, 144, 150, 150, 161, 163, 167, 192, 192, 196, 214, 221, 224, 227, 229, 240, 245, 245, 262, 268, 268, 272, 279, 281, 286, 314, 322, 334, 334, 338, 351, 386, 392, 442, 464, 500, 504, 505], "ζ = 1/4*": [-47, -20, 42, 42, 63, 68, 68, 86, 88, 92, 96, 99, 113, 118, 118, 119, 134, 140, 142, 147, 159, 174, 175, 179, 189, 193, 202, 216, 220, 222, 223, 243, 250, 262, 265, 266, 266, 277, 283, 285, 295, 314, 316, 325, 333, 340, 357, 379, 394, 424, 482, 494, 501, 506], "ζ = 1/2": [14, 14, 64, 64, 72, 72, 78, 78, 82, 82, 98, 98, 113, 113, 127, 127, 132, 132, 143, 143, 157, 157, 178, 178, 196, 196, 204, 204, 209, 209, 234, 234, 262, 262, 264, 264, 276, 276, 297, 297, 299, 299, 317, 317, 338, 338, 362, 362, 408, 408, 492, 492, 502, 502]}}, "density_of_states": {"bin_width_cm-1": 40, "percent_of_modes": [2, 9, 15, 12, 10, 10, 12, 9, 6, 6, 1, 1, 6, 0], "percent_imaginary": 0.8}, "mean_frequency_cm-1": null, "zero_point_energy_meV_per_atom": null, "vibrational_entropy_J_per_K_mol_atoms": null, "isochoric_heat_capacity_J_per_K_mol_atoms": null}, "structure": {"cell": {"a": 5.466, "b": 15.97, "c": 5.764}, "sites": [["Sr", "8f", 0, 0.1586, 0.4989], ["Zn", "4a", 0, 0, 0], ["F", "8e", 0.25, 0.0414, 0.25], ["F", "8e", 0.25, 0.2428, 0.25], ["F", "8f", 0, 0.1147, 0.8986]], "relaxed_in": "r²SCAN", "starting_structure": "a calculated one from the Alexandria database"}, "ground_state": {"method": "r²SCAN", "program": "our DFT code", "energy_above_hull_meV_per_atom": 31, "magnetic_order": "none"}, "notes_on_the_results": {"notes": ["There are imaginary modes at 2 of the 6 wavevectors that were calculated. The lowest calculated mode is 65i cm⁻¹ at Γ. It has 89% of its kinetic energy on F and 11% on Sr. F moves furthest. So the crystal would distort at 0 K, unless zero-point motion prevents it. Heat can make such a structure stable, which harmonic phonons can't show.", "The sums over the modes don't count as values, since they need every mode to be real. With every imaginary mode, which is 0.8% of all, taken as a real one of the same size, the sums over the zone give a mean frequency of 221 cm⁻¹, a zero-point energy of 41.2 meV per atom, and at 298 K an entropy of 29.4 and a heat capacity of 22.2 J/(K·mol of atoms). The lowest gap in the spectrum runs from 442 to 462 cm⁻¹."]}, "run_times": {"this_property": ["Our DFT code, r²SCAN single point, 21 runs (18 atoms, 48 k-points): 17 to 22 s each on 4 vCPUs (AMD EPYC), summing to 7.0 min.", "Our DFT code, r²SCAN single point, 55 runs (36 atoms, 24 k-points): 11 to 16 s each on 16 vCPUs (AMD EPYC), summing to 13 min.", "Our DFT code, r²SCAN DFPT permittivity and Born charges with their ground state (18 atoms, 36 k-points, further k-points of its own for the field's response): 17 s on 16 vCPUs (AMD EPYC).", "phonopy, phonon spectrum and thermal properties from given force constants (18 atoms): 5 s on 4 vCPUs (AMD EPYC).", "phonopy, phonon density of states from given force constants (18 atoms): 3 s on 4 vCPUs (AMD EPYC).", "phonopy, phonon dispersion from given force constants (18 atoms): 2 s on 4 vCPUs (AMD EPYC).", "Together these used 3.9 vCPU-hours."]}}